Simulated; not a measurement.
{"formula": "Eu2SiS4", "space_group": "P2_1", "property": "refractive index and optical absorption", "method": {"name": "r²SCAN by independent particles, moved to HSE06's gap, without excitons, local fields, phonons or spin–orbit coupling", "program": "dft", "known_error": "We have no test on magnets, and in our tests on 54 other crystals with direct gaps over 1.2 eV, it missed the refractive index measured below the gap by 3% on average."}, "notes": ["The onsets share the error of HSE06's gap. In our tests on three rock-salt chalcogenides of divalent europium, HSE06's gap was 1 to 1.5 eV narrower than the measured one, and we have no test on its other compounds.", "Coordinates of k are in the reciprocal axes of the conventional cell.", "The remaining notes are on the crystal's structure and ground state.", "r²SCAN can make the volume of a compound of divalent Eu 5% too small.", "r²SCAN puts europium's filled 4f states too high, so the real gap may be much wider than r²SCAN's.", "r²SCAN can choose the wrong magnetic order, or give one to a crystal that really has none."], "caution": "Some of these results are doubtful; see the notes after them.", "values": {"refractive_index_at_long_wavelengths": 2.26, "electronic_permittivity": 5.11, "refractive_index_at_589_nm": 2.54, "refractive_index_at_589_nm_by_polarisation": {"nearly perpendicular to the bc plane": 2.42, "along b": 2.47, "at 4° from c": 2.72}, "birefringence_at_long_wavelengths": 0.117, "birefringence_at_589_nm": 0.296, "abbe_number": null, "onset_of_direct_absorption_at_1_per_μm_eV": 2.12, "onset_above_band_gap_eV": 0.04, "onset_of_direct_absorption_at_10_per_μm_eV": 3.14, "direct_absorption_at_589_nm_per_μm": 0.48, "efficiency_of_an_ideal_solar_cell_0.5_μm_thick_by_direct_absorption_percent": 19.8}, "structure": {"cell": {"a": 6.527, "b": 6.669, "c": 8.061, "beta": 108.1}, "sites": [["Eu", "2a", 0.2145, -0.0051, 0.0491], ["Eu", "2a", 0.2698, 0, 0.5689], ["Si", "2a", 0.2257, 0.4685, 0.7993], ["S", "2a", 0.0067, 0.7343, 0.2658], ["S", "2a", 0.0282, 0.7286, 0.7448], ["S", "2a", 0.3961, 0.4415, 0.0687], ["S", "2a", 0.4209, 0.4487, 0.6324]], "relaxed_in": "r²SCAN", "starting_structure": "a calculated one from the Open Quantum Materials Database"}, "ground_state": {"method": "r²SCAN", "program": "dft", "energy_above_hull_meV_per_atom": 0, "magnetic_order": "ferromagnetic"}, "notes_on_the_results": {"notes": ["Every transition is moved up by 1.73 eV, which makes the least direct gap 2.10 eV, as in HSE06. That is also its band gap, to within 0.02 eV.", "The transition across r²SCAN's least direct gap, at the zone-boundary point k = (0.5, 0, 0), is weak: its Kane energy 2|p|²/m is 0.10 eV, as a mean over polarisations. That is summed over the 4 transitions within about 0.03 eV of the lowest. No transition at that point up to 3.0 eV higher has a mean Kane energy of 1 eV.", "Some polarisation reaches 1 per μm at 2.10 eV, and at 2.21 eV all of them do, a spread of 0.11 eV. The first polarisation lies along b and the last nearly perpendicular to the bc plane, 90° apart.", "Up to 9 eV, the mean ε₂, smoothed by 0.1 eV, has a peak of 2.3 at 3.5 eV.", "Light of 589 nm lies above the direct gap, so the index there is the real part of a complex one, which we haven't tested and which can change fast with the wavelength. The mean index rises by 0.0421 from 656 to 486 nm, for an Abbe number of 36.6, which doesn't count, since the crystal absorbs at or near those wavelengths.", "Sunlight (AM1.5G) offers 12.7 mA/cm² above the band gap of 2.09 eV, of which a film 500 nm thick on a mirror, with no reflection at its front, absorbs 12.0. With only the radiative loss of a perfect absorber with that gap, a film's efficiency would be 19.8%. That is as uncertain as the absorption near the edge.", "The shift exceeds the gap that it corrects, so the strength of the absorption near the edge is uncertain. Where that absorption is strong, the index is uncertain too, even at long wavelengths. In a magnet one shift for all transitions is crude, and those within an ion's own shell, which colour many such crystals, are missing. r²SCAN misplaces the f levels of Eu, so the transitions from or to them are unreliable."]}, "run_times": {"this_property": ["HSE06 single point with band energies (14 atoms, 24 k-points, bands at 6 k-points, spin-polarised): 93 s on 16 vCPUs (Intel Xeon).", "r²SCAN single point with independent-particle optics (14 atoms, 144 k-points, 72-point k-mesh for the optics, 186 bands, k·p interpolation between the k-points, spin-polarised): 2.3 min on 16 vCPUs (Intel Xeon).", "r²SCAN single point with independent-particle optics (14 atoms, 144 k-points, 1 k-point for the optics, 66 empty bands, spin-polarised): 2.2 min on 16 vCPUs (Intel Xeon).", "Together these used 97 vCPU-minutes."]}}